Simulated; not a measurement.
{"formula": "MnTa2Se6", "space_group": "C2/m", "property": "orbital make-up of the electronic states", "method": {"name": "r²SCAN+rVV10, with Löwdin's projections of the states", "program": "our DFT code", "known_error": "In our tests on 61 crystals, our DFT code and VASP agreed within 0.05 eV on a centre and 1 point on a share nine times in ten, but another choice of orbitals often changes a share by 10 to 60% of itself, and typically moves a centre by 0.1 eV, or by 0.3 for an early metal's d and 0.7 for a metal's p."}, "notes": ["Our DFT code projects the states on free atoms' orbitals, made orthogonal by Löwdin's method, and our own script averages over energy, so counts and shares are approximate.", "A shell's centre is the mean energy of the middle 80% of its filled states, over all its element's atoms, and its marks are the means around their 10% and 90% points. Its count includes its share of the bonds, so a formally empty shell has one too.", "Energies are from the Fermi level, and states are counted down to −12 eV, or −17 for Ta 5d and Se 4p. A shell may have gaps between its marks, so its centre is a mean and needn't be a level. Weight in a distant band can pull a mark far out, and the centre too.", "Densities of states are of both spins, and are converged to about 5%, except beside narrow peaks and in dips. Those at the Fermi level are averaged over about 0.1 eV, so beside a steep edge they take in its tail.", "The rest of the states lies in shells that aren't named, such as most elements' outer s, or in no orbital, as between the atoms. Most metals' empty p shells aren't projected on, so their neighbours' counts and shares take in part of that weight.", "These states are calculated without spin–orbit coupling, which would split Se 4p and Ta 5d.", "The remaining notes are on the crystal's structure and ground state.", "Without a U, r²SCAN+rVV10 can turn an insulating sulfide or selenide with moments into a metal, as r²SCAN did GaV₄S₈ in our tests, though most such metals had no gap in HSE06 either.", "r²SCAN+rVV10 can give a metal moments that are too large, or that the real one lacks, and can choose the wrong order."], "caution": "The crystal's structure or ground state is in some doubt; see the notes after the results.", "structure": {"cell": {"a": 13.77, "b": 3.522, "c": 8.551, "beta": 107.68}, "sites": [["Mn", "2a", 0, 0, 0], ["Ta", "4i", 0.3281, 0, 0.6508], ["Se", "4i", 0.132, 0, 0.5432], ["Se", "4i", 0.1893, 0, 0.1365], ["Se", "4i", 0.4772, 0, 0.1928]], "relaxed_in": "r²SCAN+rVV10", "starting_structure": "a calculated one from the Alexandria database"}, "values": {"filled_shells": {"Mn 3d": {"electrons_per_atom": 5.3, "centre_eV": -3.64, "lower_mark_eV": -5.0, "upper_mark_eV": -2.0}, "Ta 5d": {"electrons_per_atom": 3.8, "centre_eV": null, "lower_mark_eV": null, "upper_mark_eV": -0.4}, "Se 4p": {"electrons_per_atom": 4.4, "centre_eV": -3.47, "lower_mark_eV": -5.6, "upper_mark_eV": -1.4}}, "states_at_the_fermi_level_per_eV_per_atom": 0.4, "mean_states_per_eV_per_atom_in_ranges_from_the_fermi_level": {"−1.5 to 0 eV": 0.34, "−0.3 to 0 eV": 0.41, "0 to 0.3 eV": 0.43, "0 to 1.5 eV": 0.5}, "shares_at_the_fermi_level_percent": {"Ta 5d": 57, "Se 4p": 31, "Mn 3d": 8, "the rest": 4}, "states_at_the_fermi_level_per_eV_per_atom_of_its_element": {"Mn 3d": 0.28, "Ta 5d": 1.01, "Se 4p": 0.18}}, "ground_state": {"method": "r²SCAN+rVV10", "program": "our DFT code", "energy_above_hull_meV_per_atom": 30, "magnetic_order": "ferromagnetic", "kind_of_order_is_decided_in_this_method": false}, "notes_on_the_results": {"notes": ["Part of Ta 5d lies far down, among the s bands, which pull its lower mark down to −9.3 eV, and can pull its centre too, which comes out at −3.45 eV, so neither is given as a value.", "Within 1.5 eV of the Fermi level the density of states, per eV and atom and averaged over about 0.1 eV, is highest (0.65) at +0.50 eV. Within 1.5 eV of the Fermi level it is lowest (0.27) at −0.95 eV.", "The remaining notes are on the crystal's structure and ground state.", "The magnetic order is undecided, since the lowest states are too close to rank with confidence."]}, "run_times": {"this_property": ["Our DFT code, r²SCAN+rVV10 single point with density of states, 2 runs (9 atoms, 2,888-point k-mesh for the density of states, spin-polarised): 2.4 min (500 k-points) and 4.9 min (1,792 k-points) on 16 vCPUs (AMD EPYC)."]}}